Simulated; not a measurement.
{"formula": "SrIrSb2", "space_group": "Cmcm", "property": "optical response and colour of a metal", "method": {"name": "r²SCAN+rVV10", "program": "dft", "known_error": "In our tests on 21 metals, its reflectance near 633 nm missed the measured one by 4 percentage points in the median, but by 19 to 28 in copper, TiN and AuAl₂, and in an earlier test by 38 in VN."}, "notes": ["The spectrum is that of independent particles, without local fields or spin–orbit coupling. The free electrons' damping isn't calculated, but taken as 0.1 eV. The transitions between bands are smeared by 0.1 eV, and their lifetimes, which would smooth peaks and dips, are left out.", "A reflectance is a flat surface's at normal incidence, and the colour is that of its mirror reflection in daylight. They and ε are means over polarisations. The film is free-standing and has that mean ε, and the sunlight is AM1.5G. The sphere is far smaller than the wavelength, and a value for a range is a mean over photon energy.", "The lowest plasmon is taken as the first energy at which ε₁ rises through zero with an ε₂ under 2, or under 5 if that zero is sharp. The strongest peak of energy loss can lie far higher. Over 8 eV ε₁ often grazes zero, so the plasmon can be many eV wide, and another zero could have counted. Its energy hasn't been tested against measurement."], "structure": {"cell": {"a": 4.665, "b": 18.349, "c": 4.808}, "sites": [["Sr", "4c", 0, 0.1092, 0.25], ["Ir", "4c", 0, 0.3143, 0.25], ["Sb", "4c", 0, 0.4546, 0.25], ["Sb", "4c", 0, 0.7478, 0.25]], "relaxed_in": "r²SCAN+rVV10", "starting_structure": "a calculated one from the Alexandria database"}, "values": {"unscreened_plasma_energy_of_free_electrons_eV": 3.55, "least_unscreened_plasma_energy_over_polarisations_eV": 2.5, "polarisation_of_plasmon_and_onset": "along a", "lowest_plasmon_eV": 15.48, "interband_onset_eV": null, "reflectance_percent": {"450 nm": 42, "550 nm": 43, "633 nm": 43, "650 nm": 43}, "permittivity_at_633_nm": {"ε1": 1.3, "ε2": 13}, "interband_ε2": {"0.5 eV": 48, "0.75 eV": 40, "1 eV": 27, "1.25 eV": 18, "1.5 eV": 14, "2 eV": 13, "3 eV": 9.5, "5 eV": 7.9}, "colour_CIELAB": {"L*": 71, "a*": -1, "b*": 1, "C*": 1}, "sunlight_absorbed_by_an_opaque_piece_percent": 47, "daylight_through_a_10_nm_film_percent": 34, "width_of_hyperbolic_range_eV": 0.0, "absorption_of_a_small_sphere_in_water_um2_per_um3": {"400 to 700 nm": 19, "700 to 1350 nm": 9.5}, "mean_interband_ε2_from_800_to_2500_nm": 28}, "ground_state": {"method": "r²SCAN+rVV10", "program": "dft", "energy_above_hull_meV_per_atom": 56, "magnetic_order": "none"}, "notes_on_the_results": {"notes": ["The free electrons' plasma energy is 3.55 eV (4.6 along a, 2.5 along b and 3.2 along c). The plasmon is given for light polarised along a, where the crystal conducts best. That polarisation's ε₁ first rises through zero at 1.80 eV, but with an ε₂ of 5.1 that is too damped to count as a plasmon. The lowest zero that is sharp, or has little loss, is the plasmon at 15.48 eV.", "Up to 8 eV, the mean ε₂ of the transitions between bands has a local peak of 8.9 at 6.0 eV. For light polarised along a, the ε₂ of the transitions between bands is already over 1 at 0.3 eV, the lowest energy that is looked at, so no onset is given. A clear window, in which it stays under 1 just above the plasmon, is looked for only where the plasmon lies under 5 eV.", "At 633 nm, by axis, ε is 2.0 + 5.4i along a, 3.3 + 22i along b and −1.3 + 13i along c. Depending on the polarisation, it reflects 26% along a, 53% along b and 48% along c, a contrast of 27 points.", "The absorption of a small sphere of it in water has no strong, clear peak between 0.5 and 5 eV, but rises to 46 μm² per μm³ by 5 eV. The sphere's plasmon needs ε₁ near −3.5 and a small ε₂.", "From 0.50 eV to 3.80 eV, ε₁ is negative for one polarisation and positive for another, and that is the widest of several such stretches. But to count as hyperbolic it has to be larger in size than ε₂ in both, and no such range is 0.05 eV wide. Within that stretch it comes nearest at 3.24 eV, where ε is 4.6 + 5.0i along a, −3.8 + 10i along b and −0.49 + 7.4i along c."]}, "run_times": {"this_property": ["r²SCAN+rVV10 single point with independent-particle optics (8 atoms, 320 k-points, 160-point k-mesh for the optics, 135 bands, k·p interpolation between the k-points): 1.7 min on 4 vCPUs (AMD EPYC)."]}}